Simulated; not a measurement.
{"formula": "BaSe3", "space_group": "P-42_1m", "property": "shifts of the vibrations at Γ with pressure", "method": {"name": "harmonic modes at Γ, from force constants by displacements in r²SCAN+rVV10, in cells with 2% less and more volume, with the shape and atoms relaxed", "program": "The DFT code, with our own scripts for the modes and their slopes", "known_error": "In our tests on 14 insulators without moments, half of 62 measured slopes, all under 10 cm⁻¹ per GPa, were met within 0.4, and nine in ten within 1.1."}, "notes": ["A Grüneisen parameter is −d ln ν/d ln V, and a slope is that times the frequency over the bulk modulus, both at zero pressure and 0 K.", "In our tests, two codes' Grüneisen parameters differed by up to 0.15 for lines above 170 cm⁻¹, and mostly by up to 0.4 for those from 90 to 150, and none under 90 was compared. For a line near 90 cm⁻¹ that pressure softens fast, they were −5.9 and −4.4.", "Polar modes are taken at their transverse frequencies.", "The remaining notes are on the crystal's structure and ground state.", "The gap in r²SCAN+rVV10 is typically 20 to 30% too narrow, by our tests."], "caution": "The crystal's structure or ground state is in some doubt; see the notes after the results.", "values": {"highest_mode_slope_cm-1_per_GPa": 1.2, "highest_mode_gruneisen_parameter": 0.17, "least_gruneisen_parameter_of_modes_from_50_cm-1": -0.02, "modes": [{"frequency_cm-1": 63, "symmetry": "A1", "allowed_in": "Raman", "gruneisen_parameter": 2.4, "slope_cm-1_per_GPa": 4.2, "kinetic_energy_and_motion": "Se 100%; shifts Se₃ groups"}, {"frequency_cm-1": 63, "symmetry": "E", "allowed_in": "Raman and infrared", "gruneisen_parameter": 1.4, "slope_cm-1_per_GPa": 2.4, "kinetic_energy_and_motion": "Se 57%, Ba 43%; shifts Se₃ groups"}, {"frequency_cm-1": 73, "symmetry": "B1", "allowed_in": "Raman", "gruneisen_parameter": 2.8, "slope_cm-1_per_GPa": 5.7, "kinetic_energy_and_motion": "Ba 96%"}, {"frequency_cm-1": 80, "symmetry": "E", "allowed_in": "Raman and infrared", "gruneisen_parameter": 2.1, "slope_cm-1_per_GPa": 4.6, "kinetic_energy_and_motion": "Ba 84%, Se 16%"}, {"frequency_cm-1": 90, "symmetry": "B2", "allowed_in": "Raman and infrared", "gruneisen_parameter": 2.2, "slope_cm-1_per_GPa": 5.4, "kinetic_energy_and_motion": "Ba 56%, Se 44%"}, {"frequency_cm-1": 94, "symmetry": "E", "allowed_in": "Raman and infrared", "gruneisen_parameter": 2.3, "slope_cm-1_per_GPa": 6.0, "kinetic_energy_and_motion": "Se 92%; turns Se₃ groups"}, {"frequency_cm-1": 107, "symmetry": "E", "allowed_in": "Raman and infrared", "gruneisen_parameter": 1.9, "slope_cm-1_per_GPa": 5.8, "kinetic_energy_and_motion": "Se 84%, Ba 16%"}, {"frequency_cm-1": 115, "symmetry": "A1", "allowed_in": "Raman", "gruneisen_parameter": 0.2, "slope_cm-1_per_GPa": 0.5, "kinetic_energy_and_motion": "Se 100%; bends Se₃ groups"}, {"frequency_cm-1": 116, "symmetry": "B1", "allowed_in": "Raman", "gruneisen_parameter": 1.8, "slope_cm-1_per_GPa": 5.6, "kinetic_energy_and_motion": "Se 96%; turns Se₃ groups"}, {"frequency_cm-1": 123, "symmetry": "B2", "allowed_in": "Raman and infrared", "gruneisen_parameter": 0.7, "slope_cm-1_per_GPa": 2.3, "kinetic_energy_and_motion": "Se 93%; bends Se₃ groups"}, {"frequency_cm-1": 131, "symmetry": "E", "allowed_in": "Raman and infrared", "gruneisen_parameter": 1.8, "slope_cm-1_per_GPa": 6.5, "kinetic_energy_and_motion": "Se 88%; turns Se₃ groups"}, {"frequency_cm-1": 131, "symmetry": "A2", "allowed_in": "neither Raman nor infrared", "gruneisen_parameter": 1.6, "slope_cm-1_per_GPa": 5.7, "kinetic_energy_and_motion": "Se 100%; turns Se₃ groups"}, {"frequency_cm-1": 239, "symmetry": "A1", "allowed_in": "Raman", "gruneisen_parameter": -0.02, "slope_cm-1_per_GPa": -0.1, "kinetic_energy_and_motion": "Se 100%; stretches Se–Se symmetrically"}, {"frequency_cm-1": 240, "symmetry": "B2", "allowed_in": "Raman and infrared", "gruneisen_parameter": 0.09, "slope_cm-1_per_GPa": 0.6, "kinetic_energy_and_motion": "Se 100%; stretches Se–Se symmetrically"}, {"frequency_cm-1": 253, "symmetry": "E", "allowed_in": "Raman and infrared", "gruneisen_parameter": 0.17, "slope_cm-1_per_GPa": 1.2, "kinetic_energy_and_motion": "Se 100%; stretches Se–Se antisymmetrically"}], "bulk_modulus_GPa": 36, "percent_change_of_axes_for_1_percent_of_volume": {"a": 0.29, "c": 0.42}}, "structure": {"cell": {"a": 7.297, "c": 4.233}, "sites": [["Ba", "2a", 0, 0, 0], ["Se", "2c", 0, 0.5, 0.1713], ["Se", "4e", 0.1917, 0.6917, 0.4848]], "relaxed_in": "r²SCAN+rVV10", "starting_structure": "a measured one from the Crystallography Open Database"}, "ground_state": {"method": "r²SCAN+rVV10", "program": "dft", "energy_above_hull_meV_per_atom": 0, "magnetic_order": "none"}, "notes_on_the_results": {"notes": ["A separate calculation of its harmonic spectrum, by frozen waves, found no imaginary mode at its own wavevectors.", "The remaining notes are on the crystal's structure and ground state.", "Learned potentials relaxed some other structures of this formula and put them higher, and DFT didn't calculate them, so one may still be lower."]}, "run_times": {"this_property": ["r²SCAN+rVV10 relaxation in a fixed cell, 5 runs (8 atoms, 160 k-points): from 8 s (2 steps) to 15 s (4 steps) on 16 vCPUs (AMD EPYC), summing to 58 s.", "r²SCAN+rVV10 finite-difference Γ-point phonons with their ground state, 3 runs (8 atoms, 90 k-points): 36 to 50 s each on 16 vCPUs (AMD EPYC), summing to 2.2 min.", "Together these used 51 vCPU-minutes."]}}